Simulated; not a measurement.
{"series": "Ions by the loss of O from Sn(O)Hₙ, in the gas", "what_changes": "the number of H ligands, n", "about": "These values are gathered from the members' own records, and the series may have further members that aren't given here. A pair of members is compared in the methods that have both. The methods disagree on it if two put it in opposite orders, each by more than any stated margin, and it's otherwise too close to tell if one is within that margin. Signs are counted likewise. A percentage is null where the mean size is within the margin. Agreement between methods doesn't show that they're right.", "quantities": [{"quantity": "the threshold at 0 K of dissociative attachment, with the electron on what is lost, in eV", "methods_and_checks": ["A threshold is the least energy that an electron has to bring for the parts at rest, with no barrier or resonance calculated, and a negative one means that the step gives out energy. Single points in PySCF, in a triple-zeta basis with diffuse functions (quadruple zeta for CCSD(T)), on ωB97X-D3(BJ) structures, with a shared spin–orbit shift and, unless the value is vertical, zero-point energy. A member may never have been made. Each ion has the lowest form that any start reached. Other isomers weren't searched for, and may lie lower. Thresholds of attachment aren't checked against measurements."], "members": [{"member": "e⁻ + SnO → Sn + O⁻", "note": "One determinant may give only part of the spin–orbit lowering of the free Sn, so thresholds that produce it may be too high.", "ωB97M-V": 3.77, "PBE0-D3(BJ)": 3.77, "r²SCAN-D4": 3.95, "B2GP-PLYP-D3(BJ)": 4.14, "CCSD(T)": 4.09}, {"member": "e⁻ + Sn(O)H → SnH + O⁻", "ωB97M-V": 2.05, "PBE0-D3(BJ)": 2.19, "r²SCAN-D4": 2.35, "B2GP-PLYP-D3(BJ)": 2.04, "CCSD(T)": 2.16}], "agreement": {"margin": 0.05, "all methods": {"on_each_member's_sign": {"agree": 2, "disagree": 0}, "on_each_pair's_order": {"agree": 1, "disagree": 0}}, "PBE0-D3(BJ) against ωB97M-V": {"on_each_member's_sign": {"agree": 2, "disagree": 0}, "on_each_pair's_order": {"agree": 1, "disagree": 0}, "mean_difference": 0.07, "mean_absolute_difference_as_percent_of_the_mean_size": 2.4, "mean_absolute_difference_in_changes_between_members_as_percent_of_their_mean_size": 8.1}, "r²SCAN-D4 against ωB97M-V": {"on_each_member's_sign": {"agree": 2, "disagree": 0}, "on_each_pair's_order": {"agree": 1, "disagree": 0}, "mean_difference": 0.24, "mean_absolute_difference_as_percent_of_the_mean_size": 8.2, "mean_absolute_difference_in_changes_between_members_as_percent_of_their_mean_size": 7.0}, "B2GP-PLYP-D3(BJ) against ωB97M-V": {"on_each_member's_sign": {"agree": 2, "disagree": 0}, "on_each_pair's_order": {"agree": 1, "disagree": 0}, "mean_difference": 0.18, "mean_absolute_difference_as_percent_of_the_mean_size": 6.5, "mean_absolute_difference_in_changes_between_members_as_percent_of_their_mean_size": 22.1}, "CCSD(T) against ωB97M-V": {"on_each_member's_sign": {"agree": 2, "disagree": 0}, "on_each_pair's_order": {"agree": 1, "disagree": 0}, "mean_difference": 0.215, "mean_absolute_difference_as_percent_of_the_mean_size": 7.4, "mean_absolute_difference_in_changes_between_members_as_percent_of_their_mean_size": 12.2}}}, {"quantity": "the threshold at 0 K of dissociative ionisation, in eV", "methods_and_checks": ["A threshold is the least energy that an electron has to bring for the parts at rest, with no barrier or resonance calculated, and a negative one means that the step gives out energy. Single points in PySCF, in a triple-zeta basis with diffuse functions (quadruple zeta for CCSD(T)), on ωB97X-D3(BJ) structures, with a shared spin–orbit shift and, unless the value is vertical, zero-point energy. A member may never have been made. Each ion has the lowest form that any start reached. Other isomers weren't searched for, and may lie lower. The check that follows covers only the members that are marked as within it. On 16 measured thresholds of dissociative ionisation (of halomethanes, three hydrides and three carbonyls), ωB97M-V is off by a mean of 0.25 eV (2.1%), which passes the limit of 3% that was set beforehand, as do its trends."], "members": [{"member": "e⁻ + SnO → Sn⁺ + O + 2 e⁻", "ωB97M-V": 12.28, "PBE0-D3(BJ)": 12.29, "r²SCAN-D4": 12.69, "B2GP-PLYP-D3(BJ)": 12.57, "CCSD(T)": 12.61}, {"member": "e⁻ + Sn(O)H → SnH⁺ + O + 2 e⁻", "ωB97M-V": 10.8, "PBE0-D3(BJ)": 10.91, "r²SCAN-D4": 11.31, "B2GP-PLYP-D3(BJ)": 10.68, "CCSD(T)": 10.86}], "agreement": {"margin": 0.05, "all methods": {"on_each_member's_sign": {"agree": 2, "disagree": 0}, "on_each_pair's_order": {"agree": 1, "disagree": 0}}, "PBE0-D3(BJ) against ωB97M-V": {"on_each_member's_sign": {"agree": 2, "disagree": 0}, "on_each_pair's_order": {"agree": 1, "disagree": 0}, "mean_difference": 0.06, "mean_absolute_difference_as_percent_of_the_mean_size": 0.5, "mean_absolute_difference_in_changes_between_members_as_percent_of_their_mean_size": 6.8}, "r²SCAN-D4 against ωB97M-V": {"on_each_member's_sign": {"agree": 2, "disagree": 0}, "on_each_pair's_order": {"agree": 1, "disagree": 0}, "mean_difference": 0.46, "mean_absolute_difference_as_percent_of_the_mean_size": 4.0, "mean_absolute_difference_in_changes_between_members_as_percent_of_their_mean_size": 6.8}, "B2GP-PLYP-D3(BJ) against ωB97M-V": {"on_each_member's_sign": {"agree": 2, "disagree": 0}, "on_each_pair's_order": {"agree": 1, "disagree": 0}, "mean_difference": 0.085, "mean_absolute_difference_as_percent_of_the_mean_size": 1.8, "mean_absolute_difference_in_changes_between_members_as_percent_of_their_mean_size": 27.7}, "CCSD(T) against ωB97M-V": {"on_each_member's_sign": {"agree": 2, "disagree": 0}, "on_each_pair's_order": {"agree": 1, "disagree": 0}, "mean_difference": 0.195, "mean_absolute_difference_as_percent_of_the_mean_size": 1.7, "mean_absolute_difference_in_changes_between_members_as_percent_of_their_mean_size": 18.2}}}, {"quantity": "the threshold at 0 K of dissociative attachment, with the electron on what remains, in eV", "methods_and_checks": ["A threshold is the least energy that an electron has to bring for the parts at rest, with no barrier or resonance calculated, and a negative one means that the step gives out energy. Single points in PySCF, in a triple-zeta basis with diffuse functions (quadruple zeta for CCSD(T)), on ωB97X-D3(BJ) structures, with a shared spin–orbit shift and, unless the value is vertical, zero-point energy. A member may never have been made. Each ion has the lowest form that any start reached. Other isomers weren't searched for, and may lie lower. Thresholds of attachment aren't checked against measurements."], "members": [{"member": "e⁻ + SnO → Sn⁻ + O", "ωB97M-V": 4.13, "PBE0-D3(BJ)": 3.89, "r²SCAN-D4": 4.08, "B2GP-PLYP-D3(BJ)": 4.39, "CCSD(T)": 4.24}, {"member": "e⁻ + Sn(O)H → SnH⁻ + O", "ωB97M-V": 2.44, "PBE0-D3(BJ)": 2.35, "r²SCAN-D4": 2.53, "B2GP-PLYP-D3(BJ)": 2.34, "CCSD(T)": 2.38}], "agreement": {"margin": 0.05, "all methods": {"on_each_member's_sign": {"agree": 2, "disagree": 0}, "on_each_pair's_order": {"agree": 1, "disagree": 0}}, "PBE0-D3(BJ) against ωB97M-V": {"on_each_member's_sign": {"agree": 2, "disagree": 0}, "on_each_pair's_order": {"agree": 1, "disagree": 0}, "mean_difference": -0.165, "mean_absolute_difference_as_percent_of_the_mean_size": 5.0, "mean_absolute_difference_in_changes_between_members_as_percent_of_their_mean_size": 8.9}, "r²SCAN-D4 against ωB97M-V": {"on_each_member's_sign": {"agree": 2, "disagree": 0}, "on_each_pair's_order": {"agree": 1, "disagree": 0}, "mean_difference": 0.02, "mean_absolute_difference_as_percent_of_the_mean_size": 2.1, "mean_absolute_difference_in_changes_between_members_as_percent_of_their_mean_size": 8.3}, "B2GP-PLYP-D3(BJ) against ωB97M-V": {"on_each_member's_sign": {"agree": 2, "disagree": 0}, "on_each_pair's_order": {"agree": 1, "disagree": 0}, "mean_difference": 0.08, "mean_absolute_difference_as_percent_of_the_mean_size": 5.5, "mean_absolute_difference_in_changes_between_members_as_percent_of_their_mean_size": 21.3}, "CCSD(T) against ωB97M-V": {"on_each_member's_sign": {"agree": 2, "disagree": 0}, "on_each_pair's_order": {"agree": 1, "disagree": 0}, "mean_difference": 0.025, "mean_absolute_difference_as_percent_of_the_mean_size": 2.6, "mean_absolute_difference_in_changes_between_members_as_percent_of_their_mean_size": 10.1}}}]}